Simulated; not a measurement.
{"formula": "BiSb3Se6", "space_group": "P2_1/m", "property": "point defect", "of": {"defect": "Pb on Bi's site"}, "method": {"name": "HSE06 supercell at one k-point, with the atoms held where r²SCAN+rVV10 left them after a search in PBEsol, and corrected for its size", "program": "VASP 6.6.1, with our DFT code for the band gap and the permittivities, and pydefect 0.10.1 for the correction"}, "notes": ["Charges from +1 to −1 were calculated, in a supercell of 60 atoms whose images lie 11.9 Å apart. There, at one mean-value k-point, away from Γ, VASP relaxed ten defect structures with PBEsol, and then, with r²SCAN+rVV10, the best at each charge that the defect held. A relaxation stops, often at its first step in the second functional, once it is predicted to gain under 4 meV more in the first or 8 meV in the second, and that gain is counted. One that runs out of steps may have up to 50 meV left. The size correction (after Kumagai and Oba) uses a static permittivity of 31 to 135 by axis.", "Spin–orbit coupling is left out, and could move a level in the 6p shell of Pb by half an eV or more, though hardly one in its 6s shell.", "Only the nearest neighbours are listed, so longer bonds may be left out.", "A shallow level's depth isn't the hybrid's own, since the model takes its mass and permittivity from the study in r²SCAN.", "The remaining notes are on the crystal's structure and ground state.", "The ground state's band edges weren't searched for again with spin–orbit coupling, so its gap with that may be too wide. The ground state's two gaps alone don't show whether spin–orbit coupling has inverted the bands.", "Without spin–orbit coupling, the gap in r²SCAN+rVV10 of a compound of Pb, Bi or Po can be far wider than the real one, as it is in PbTe and Bi₂Te₃.", "With spin–orbit coupling a gap in r²SCAN+rVV10 is usually too narrow, unless the bands are inverted, so it needn't be nearer the real one than the gap without."], "caution": "Some of these results are doubtful; see the notes after them.", "values": {"host_band_gap_eV": 0.83, "stable_charges": [0, -1], "transition_levels": [{"charges": "0/-1", "above_valence_band_eV": 0.0, "below_conduction_band_eV": 0.83, "kind": "shallow acceptor"}]}, "structure": {"cell": {"a": 11.912, "b": 4.034, "c": 12.282, "beta": 105.68}, "sites": [["Bi", "2e", 0.1757, 0.25, 0.4963], ["Sb", "2e", 0.3521, 0.25, 0.9323], ["Sb", "2e", 0.5865, 0.25, 0.6448], ["Sb", "2e", 0.9426, 0.25, 0.1678], ["Se", "2e", 0.1313, 0.25, 0.9836], ["Se", "2e", 0.2521, 0.25, 0.2946], ["Se", "2e", 0.5859, 0.25, 0.9066], ["Se", "2e", 0.6128, 0.25, 0.4397], ["Se", "2e", 0.7589, 0.25, 0.2428], ["Se", "2e", 0.975, 0.25, 0.6204]], "relaxed_in": "r²SCAN+rVV10", "starting_structure": "a calculated one from the Alexandria database"}, "ground_state": {"method": "r²SCAN+rVV10", "program": "our DFT code", "energy_above_hull_meV_per_atom": 23, "magnetic_order": "none"}, "notes_on_the_results": {"notes": ["VASP then ran HSE06 on three of the defect's structures and on the perfect cell, with the atoms held. Those are the states that were stable in r²SCAN or might become so, and the hybrid hasn't tested any other charge. The valence-band top is the perfect cell's highest level, moved by r²SCAN's step from its k-point to the true top, and the gap of 0.8 eV is HSE06's by our DFT code. These values leave out spin–orbit coupling, which narrows the ground state's gap by 0.24 eV.", "As the Fermi level rises through the gap, the defect's charge goes from 0 to −1. (0/−1) is shallow: no deeper state of its hole was found, and a hydrogen-like model with a calculated band mass of 0.58 free-electron masses binds it by under 0.01 eV. No positive state was found to be stable in the gap (though +1 misses by only 0.01 eV).", "Counting from the valence-band top, the study from r²SCAN+rVV10's energies, in the same gap, has (0/−1) shallow, under 0.01 eV from the valence-band top by a hydrogen-like model.", "At a charge of −1, it has 7 Se at 2.98 to 3.56 Å, where Bi had 7 Se at 2.82 to 3.69 Å.", "In HSE06 some of the charge is in a band at a charge of 0, so that state is left out.", "These further numbers aren't settled. A state at a charge of 0 isn't counted, since some of the charge is in a band. If it is counted, then by HSE06's own states, at +1, 0 and −1, (0/−1) lies 0.10 eV inside the valence band. The energy of so spread a hole depends on the cell. At its one k-point, the perfect crystal's highest filled level lies 0.23 eV below the valence-band top, and the hole gains up to 0.08 eV by exchange with itself."], "on_the_method": {"known_error": "Only two deep acceptors' levels were checked, which were 0.06 and 0.13 eV deeper than measured."}}, "run_times": {"this_property": ["Our DFT code, r²SCAN single point, 2 runs (20 atoms): 9 s (18 k-points) and 41 s (72 k-points) on 4 vCPUs.", "Our DFT code, r²SCAN single point with band energies, 2 runs (20 atoms, 48 k-points): 61 s (bands at 26 k-points) and 90 s (bands at 101 k-points) on 4 vCPUs (Intel Xeon 6975P-C).", "Our DFT code, r²SCAN single point with band energies (20 atoms, 48 k-points, bands at 53 k-points): 3 s on one H100 GPU.", "Our DFT code, HSE06 single point with band energies (20 atoms, 36 k-points, bands at 7 k-points): 2.4 h on 32 vCPUs (Intel Xeon).", "Our DFT code, r²SCAN single point with band energies (20 atoms, 36 k-points, bands at 4 k-points): 65 s on 4 vCPUs (Intel Xeon).", "Our DFT code, r²SCAN DFPT Γ-point phonons, permittivity and Born charges with their ground state (20 atoms, 48 k-points, 144-point k-mesh for the density and further k-points of its own for the field's response): 6.9 min on 16 vCPUs (AMD EPYC).", "Our DFT code, r²SCAN DFPT Γ-point phonons with their ground state (20 atoms, 180 k-points): 5.4 min on 16 vCPUs (AMD EPYC).", "pydefect, finite-size charge corrections, 11 runs: 1 to 5 s each on 4 vCPUs, summing to 33 s.", "Its runs, timed or not, include those on the perfect crystal, and the semilocal search for the defect's structures."]}}